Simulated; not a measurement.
{"formula": "Cs3SmP2S8", "space_group": "P2_1/c", "property": "orbital make-up of the electronic states", "method": {"name": "r²SCAN+rVV10, with Löwdin's projections of the states", "program": "our DFT code", "known_error": "In our tests on 61 crystals, our DFT code and VASP agreed within 0.05 eV on a centre and 1 point on a share nine times in ten, but another choice of orbitals often changes a share by 10 to 60% of itself, and typically moves a centre by 0.1 eV, or by 0.3 for an early metal's d and 0.7 for a metal's p."}, "notes": ["Our DFT code projects the states on free atoms' orbitals, made orthogonal by Löwdin's method, and our own script averages over energy, so counts and shares are approximate.", "A shell's centre is the mean energy of the middle 80% of its filled states, over all its element's atoms, and its marks are the means around their 10% and 90% points. Its count includes its share of the bonds, so a formally empty shell has one too.", "Energies are from the valence-band top, and states are counted down to −17 eV. A shell may have gaps between its marks, so its centre is a mean and needn't be a level. Weight in a distant band can pull a mark far out, and the centre too.", "The shares of the highest filled and the lowest empty state are means over any states that are degenerate with them. Those within 0.3 eV can differ, since a flatter band nearby can outweigh that state.", "The rest of the states lies in shells that aren't named, such as most elements' outer s, or in no orbital, as between the atoms. At the lowest empty state it is so large that the named shells are a poor description. Most metals' empty p shells aren't projected on, so their neighbours' counts and shares take in part of that weight.", "The empty d shell of Cs isn't projected on, so the other atoms' shares take in part of that weight.", "The d shell of Sm is wide enough to take in part of the neighbours' states, so its weight in the filled states can be too high.", "These states are calculated without spin–orbit coupling, which would split Cs 5p.", "The remaining notes are on the crystal's structure and ground state.", "Sm is calculated as trivalent, with its 4f electrons held in the core, so their moment and levels are left out. Its PAW file is pslibrary's, regenerated with an added f projector that was set by agreement with VASP.", "Sm's empty 4f level may really lie below the conduction band, and narrow the gap.", "The gap in r²SCAN+rVV10 is usually too narrow, unless a real 4f level lies inside it."], "structure": {"cell": {"a": 15.267, "b": 6.894, "c": 19.723, "beta": 130.1}, "sites": [["Cs", "4e", 0.055, 0.2455, 0.1047], ["Cs", "4e", 0.1573, 0.2391, 0.3786], ["Cs", "4e", 0.4207, 0.7457, 0.5242], ["Sm", "4e", 0.3508, 0.7329, 0.7278], ["P", "4e", 0.1894, 0.7421, 0.2741], ["P", "4e", 0.3448, 0.2266, 0.1265], ["S", "4e", 0.0875, 0.7469, 0.1389], ["S", "4e", 0.1128, 0.736, 0.327], ["S", "4e", 0.2383, 0.5089, 0.5684], ["S", "4e", 0.2493, 0.0279, 0.5906], ["S", "4e", 0.2897, 0.5126, 0.8138], ["S", "4e", 0.2943, 0.5063, 0.3116], ["S", "4e", 0.4437, 0.2503, 0.5908], ["S", "4e", 0.4557, 0.1675, 0.2601]], "relaxed_in": "r²SCAN+rVV10", "starting_structure": "a calculated one from the Materials Project"}, "values": {"filled_shells": {"Cs 5p": {"electrons_per_atom": 6.0, "centre_eV": -7.61, "lower_mark_eV": -8.0, "upper_mark_eV": -7.1}, "Sm 5d": {"electrons_per_atom": 1.8, "centre_eV": null, "lower_mark_eV": null, "upper_mark_eV": -1.0}, "P 3p": {"electrons_per_atom": 2.8, "centre_eV": null, "lower_mark_eV": null, "upper_mark_eV": -4.4}, "S 3p": {"electrons_per_atom": 4.7, "centre_eV": -2.16, "lower_mark_eV": -5.7, "upper_mark_eV": -0.6}}, "shares_within_0.3_eV_of_the_valence_band_top_percent": {"S 3p": 97, "the rest": 2}, "shares_within_0.3_eV_of_the_conduction_band_bottom_percent": {"S 3p": 34, "Sm 5d": 27, "P 3p": 4, "the rest": 35}, "shares_of_the_highest_filled_state_percent": {"S 3p": 98, "the rest": 2}, "shares_of_the_lowest_empty_state_percent": {"S 3p": 40, "Sm 5d": 17, "P 3p": 1, "the rest": 41}}, "ground_state": {"method": "r²SCAN+rVV10", "program": "our DFT code", "energy_above_hull_meV_per_atom": 0, "magnetic_order_without_4f_moments": "none"}, "notes_on_the_results": {"notes": ["Part of Sm 5d lies far down, among the s bands, which pull its lower mark down to −11.8 eV, and can pull its centre too, which comes out at −3.35 eV, so neither is given as a value.", "Part of P 3p lies far down, among the s bands, which pull its lower mark down to −12.8 eV, and can pull its centre too, which comes out at −7.66 eV, so neither is given as a value.", "The highest energy at which Cs 5p holds most of the states is −6.93 eV, and the next band begins 1.50 eV above that."]}, "run_times": {"this_property": ["Our DFT code, r²SCAN+rVV10 single point with density of states (56 atoms, 36 k-points, 128-point k-mesh for the density of states): 7.8 min on 16 vCPUs (AMD EPYC)."]}}